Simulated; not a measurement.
{"material": "amorphous Ni₅₀W₂₈B₂₂", "nominal_atomic_percent": {"B": 22.0, "Ni": 50.0, "W": 28.0}, "how_its_cells_were_made": "The learned potential PET-MAD-S 1.6 cooled 6 melts of about 100 atoms (starting temperature 4000 to 4200 K) at 110 to 120 K/ps, with its pressure corrected to DFT's, to 45% of their starting temperature, and then to 300 K in a few ps. VASP, in r²SCAN at one k-point, without spin, then relaxed each glass's atoms and volume at 0 K. So fast a quench leaves more disorder than a real glass has, and the composition may really crystallise or unmix.", "cell": "Number 3 of 6. One cell's values scatter about the glass's.", "atoms_in_the_cell": {"B": 22, "Ni": 50, "W": 28}, "structure": {"method": "A learned potential's quench, relaxed in r²SCAN by VASP.", "cubic_cell_side_angstrom": 10.335, "positions_angstrom": {"B": [[5.75, 2.5, 1.9], [9.66, 10.0, 9.75], [5.56, 7.19, 5.42], [3.7, 7.97, 3.83], [5.78, 0.81, 6.17], [2.68, 3.97, 3.65], [6.91, 0.01, 8.94], [0.05, 0.75, 0.72], [9.82, 3.11, 2.61], [3.29, 8.4, 0.03], [5.51, 7.2, 7.51], [4.94, 1.95, 9.27], [7.46, 5.77, 4.19], [6.28, 4.01, 6.8], [0.04, 6.8, 2.97], [9.81, 6.65, 6.72], [2.29, 0.29, 8.46], [1.47, 1.4, 3.92], [8.69, 5.9, 7.89], [3.5, 4.89, 10.11], [6.17, 0.5, 2.47], [2.14, 9.29, 6.25]], "Ni": [[9.0, 8.47, 6.26], [10.1, 2.69, 0.71], [10.15, 7.66, 1.03], [2.98, 2.21, 8.49], [7.74, 0.52, 5.76], [7.51, 7.53, 8.37], [9.33, 6.57, 4.76], [0.27, 5.53, 8.41], [1.54, 7.36, 7.3], [1.66, 3.86, 9.89], [4.57, 3.85, 3.15], [6.62, 6.82, 0.35], [4.76, 3.85, 8.76], [2.0, 0.74, 1.72], [7.22, 6.36, 6.31], [0.7, 9.66, 7.55], [8.16, 4.28, 0.98], [3.15, 8.85, 8.3], [1.56, 3.04, 2.38], [6.76, 8.84, 1.92], [0.9, 3.46, 7.39], [2.88, 5.07, 1.8], [9.47, 1.86, 6.82], [6.93, 4.04, 2.96], [9.75, 8.65, 3.36], [7.95, 10.3, 3.49], [1.16, 5.26, 3.62], [7.88, 8.97, 10.08], [4.29, 1.19, 2.45], [8.64, 10.14, 7.95], [10.19, 1.1, 2.83], [9.12, 4.65, 3.49], [3.32, 2.15, 4.29], [5.94, 0.53, 0.42], [8.38, 1.22, 9.88], [4.82, 5.48, 6.78], [5.08, 0.41, 8.15], [9.1, 9.81, 1.44], [2.67, 3.91, 5.72], [8.82, 6.16, 10.02], [8.56, 2.3, 4.31], [3.95, 0.01, 6.17], [4.56, 6.3, 9.0], [4.24, 6.87, 0.86], [3.82, 7.95, 6.05], [3.59, 0.31, 10.08], [0.84, 5.43, 5.99], [5.98, 4.62, 4.96], [6.53, 2.8, 10.24], [7.32, 7.98, 4.4]], "W": [[4.23, 9.19, 1.89], [1.83, 1.34, 6.27], [10.23, 0.05, 5.16], [0.23, 5.15, 1.23], [8.6, 4.22, 6.25], [1.39, 7.64, 4.79], [9.08, 3.62, 8.94], [5.44, 9.56, 4.28], [7.93, 1.85, 1.87], [6.41, 9.04, 6.77], [7.06, 2.19, 7.76], [1.93, 6.56, 10.02], [5.53, 6.6, 3.06], [2.06, 7.57, 2.16], [6.89, 5.06, 8.76], [9.94, 7.92, 8.82], [3.54, 5.9, 4.56], [1.37, 9.41, 10.29], [5.41, 8.61, 9.53], [6.05, 2.0, 4.27], [8.21, 6.69, 2.24], [2.65, 5.11, 7.85], [0.57, 1.53, 8.98], [4.56, 2.6, 6.49], [2.57, 9.89, 4.04], [5.49, 4.76, 0.96], [0.45, 3.12, 4.85], [3.75, 2.73, 0.66]]}}, "density": {"method": "The volume that VASP's r²SCAN gave after the learned potential's quench.", "known_error": "Against 31 measured amorphous metals it was 3% high on average, and its root-mean-square error in a change was 9%.", "g_per_cm3": 12.5}, "resistivity": {"method": "Calculated by the Kubo–Greenwood formula, in r²SCAN without spin, by our plane-wave PAW DFT code, at 500 eV on a shifted 3×3×3 mesh. The formula's delta function is broadened to a half-width of 0.1 eV at 1/e of its height. The conductivity is averaged over the axes. The structure is VASP's relaxed one, with no thermal motion, so the temperature enters only by the Fermi function. Spin–orbit coupling, localisation beyond the cell, and a real sample's impurities, voids and surfaces are left out.", "known_error": "It narrowly missed our bar on 93 measured amorphous metals with under 40% of Mn, Fe and Co. It was about 10% low on average, and the root-mean-square error of the logarithm was 26% (32% among films), against 53% for one constant. By a split made afterwards, the 71 that are based on transition metals give 21% against 28%, with 83% of clearly different pairs in the right order, where our bar is 85%. All ten that measure over 300 µΩ cm came out at 0.4 to 0.7 of that. Only one of the 93 held nitrogen, and none was a boride or phosphide of an early transition metal.", "cautions": ["Some of these results are doubtful; see the notes after them."], "at_300_k_microohm_cm": 182.0, "at_other_broadenings_microohm_cm": {"0.05 eV": 204.0, "0.2 eV": 175.0, "0.4 eV": 162.0}, "notes_on_the_results": {"cautions": ["In this cell, the program found no broadening at which the conductivity is level at 300 K.", "Among the checked alloys that were calculated at 100 to 200 µΩ cm, one constant did as well as this method (22%), so a small difference from another such alloy may not be real."]}}, "density_of_states": {"method": "Our sums over the same levels, in r²SCAN without spin, by our plane-wave PAW DFT code, each broadened by exp(−x²/s²) with s = 0.15 eV, and counting both spins.", "known_error": "It wasn't checked against measurements. A measured Sommerfeld coefficient is larger than the bare one, by the electrons' coupling to vibrations and spins.", "at_the_fermi_level_per_ev_and_atom": 0.6}, "run_times": ["r²SCAN ground state and Kubo–Greenwood sums in our DFT code (100 atoms): 169 s on 16 vCPUs (AMD EPYC)."]}